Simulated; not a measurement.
{"property": "charge levels of a point defect", "host": "monoclinic HfO₂", "formula": "HfO2", "space_group": "P2_1/c", "defect": "an interstitial Cu", "symbol": "Cu_i", "method": "The defects' values and the gaps are calculated by DFT, and not measured. The main ones are the hybrid HSE06's, with PBE0's and r²SCAN's beside them where those were obtained. The program is the DFT code, a plane-wave PAW code, at 420 eV, with one mean-value k-point in each supercell. In every functional the cell is held at r²SCAN's lattice, and the host's sites and the distances between them are r²SCAN's. At each charge r²SCAN relaxed many starts in the small cell (sites, bonds made or broken, spins and random moves), and the best of those in the main cell. HSE06 then relaxed the best few at the charges that might be stable, with further starts where a carrier might settle on one atom. PBE0, whose gap is wider, relaxed HSE06's lowest states again. Charged cells have Kumagai and Oba's correction (Phys. Rev. B 89, 195205), by our own code, with the static permittivity. Band edges are the perfect crystal's in the same functional, a hybrid's from a coarse mesh plus r²SCAN's change to a fine one, and they aren't shifted to the measured gap. As a check of the size, r²SCAN's lowest structures were relaxed again in the large cell. There is no spin–orbit coupling, dispersion term or vibrational energy. Each run's spin is collinear and fixed. Open shells with no net spin were tried only on dangling bonds in a covalent crystal, or where some moments had turned over by themselves. Holes on separate anions were mostly tried only with parallel spins, so their net spin is undecided.", "known_error": "Against 60 measured levels of pairs, most of them in Si and none a deep one in an oxide, this method's HSE06 missed by 0.09 eV on average and by at most 0.42, so close levels or spins may be in the wrong order, and 14 of the 60 came out metastable or at or beyond a band's edge. Against 18 measured binding energies HSE06 missed by 0.21 eV on average and by at most 0.74, nearly always binding too strongly. Other functionals' values weren't checked against measurements. Levels in wide-gap oxides and nitrides are probably less sure, since they move with the share of exact exchange. The large cell moved about 95% of r²SCAN's levels and bindings by 0.09 eV or less, though it tends to move a layered host's further. Searching 61 defects again, with three times the random moves, found a lower state in HSE06 for 5 of them, by 0.2 to 0.5 eV, and at 7 of 183 stable charges.", "definitions": "Each charge has the lowest sites, shape and spin that were found for it, so a level may join states on unlike sites. Levels are thermodynamic. Stable charges, structures and unlabelled values are HSE06's. A level at or just beyond an edge is of a localised state, and may lie inside the real gap, above all where HSE06's is too narrow. Another functional's values are for the same charges, from its own valence band, and may lie outside its own gap. They're left out where no such state was obtained in it, or its lowest isn't counted. A state isn't counted if a carrier has over 30% of its weight spread on the far half of the atoms, so shallow, hydrogen-like levels are missing, and such a donor or acceptor shows as charged across the gap. Nor is one in which the host breaks down at an extreme charge, by joining its anions with more holes than the parts bring or by further atoms leaving their sites, though most that have a milder charge's shape do count, as do most pairs with v_O at +2. Such states weren't searched in full. A state's energy is its cell's less the perfect cell's, with its electrons exchanged at the valence band's top and no reservoir for its atoms. Its nearest atoms are in Å from its middle. An atom's moment is the spin in its share of the cell, which can be a neighbour's dangling bond's. A small v is a vacancy.", "band_gap_eV": {"HSE06": 5.69, "PBE0": 6.45, "r2SCAN": 4.59}, "stable_charges_in_HSE06": [3, 2, 1, -1], "charge_transition_levels": [{"transition": "(+3/+2)", "above_valence_band_eV": {"HSE06": 0.58, "PBE0": 0.96, "r2SCAN": 0.31, "r2SCAN_in_the_large_cell": 0.33}, "below_conduction_band_in_HSE06_eV": 5.1}, {"transition": "(+2/+1)", "above_valence_band_eV": {"HSE06": 2.4, "PBE0": 2.79, "r2SCAN": 1.68, "r2SCAN_in_the_large_cell": 1.69}, "below_conduction_band_in_HSE06_eV": 3.28}, {"transition": "(+1/-1)", "above_valence_band_eV": {"HSE06": 4.85, "PBE0": 5.25, "r2SCAN": 4.02, "r2SCAN_in_the_large_cell": 4.01}, "below_conduction_band_in_HSE06_eV": 0.84}], "levels_of_metastable_charges_between": [{"transition": "(+1/0)", "above_valence_band_eV": {"HSE06": 5.0, "PBE0": 5.4, "r2SCAN": 4.15, "r2SCAN_in_the_large_cell": 4.14}, "below_conduction_band_in_HSE06_eV": 0.69}, {"transition": "(0/-1)", "above_valence_band_eV": {"HSE06": 4.71, "PBE0": 5.1, "r2SCAN": 3.88, "r2SCAN_in_the_large_cell": 3.87}, "below_conduction_band_in_HSE06_eV": 0.98}], "states": [{"method": "HSE06", "charge": 3, "stable_for_fermi_levels_eV": [0.0, 0.58], "net_spin_μB": 0, "structure": "One Cu lies between the sites, with 4 O at 1.80 to 1.81 Å and 2 Hf at 2.59 Å.", "energy_eV": {"HSE06": -6627.466}, "of_which_Kumagai_Oba_correction_eV": 1.257, "nearest_atoms": ["Cu 0.00 0.00 0.00", "O 0.45 1.57 -0.77", "O -0.46 -1.56 0.77", "O -0.01 -0.79 -1.63", "O 0.01 0.79 1.63", "Hf 1.95 0.23 -1.68", "Hf -1.95 -0.23 1.68", "O 2.32 -1.23 -0.14", "O -2.33 1.23 0.15"]}, {"method": "HSE06", "charge": 2, "stable_for_fermi_levels_eV": [0.58, 2.4], "net_spin_μB": 1, "structure": "One Cu lies between the sites, with 4 O at 1.90 to 1.91 Å and 2 Hf at 2.55 Å. Its largest moments, in μB, are 0.63 on Cu.", "energy_eV": {"HSE06": -6626.884}, "of_which_Kumagai_Oba_correction_eV": 0.651, "nearest_atoms": ["Cu 0.00 0.00 0.00", "O -0.50 1.65 0.81", "O 0.50 -1.65 -0.81", "O -0.01 0.83 -1.72", "O 0.01 -0.83 1.72", "Hf 1.90 -0.23 -1.68", "Hf -1.90 0.23 1.68", "O 2.32 1.23 -0.15", "O -2.32 -1.23 0.15", "Hf 1.28 -2.44 1.09", "Hf -1.28 2.44 -1.09"]}, {"method": "HSE06", "charge": 1, "stable_for_fermi_levels_eV": [2.4, 4.85], "net_spin_μB": 0, "structure": "One Cu lies between the sites, with 5 O at 1.92 to 2.48 Å and 4 Hf at 2.57 to 2.85 Å.", "energy_eV": {"HSE06": -6624.48}, "of_which_Kumagai_Oba_correction_eV": 0.235, "nearest_atoms": ["Cu 0.00 0.00 0.00", "O -0.71 1.28 1.24", "O -1.25 -1.50 0.29", "O 1.61 -0.90 -0.73", "O 1.19 -1.04 1.88", "O -0.17 2.03 -1.42", "O -0.70 -0.55 -2.39", "Hf 1.06 0.58 -2.26", "Hf -2.48 0.11 0.98", "Hf 0.56 -2.60 0.52", "O 2.18 1.61 -0.53", "Hf 0.59 2.75 0.46", "Hf 2.80 0.13 0.92"]}, {"method": "HSE06", "charge": 0, "stable_for_fermi_levels_eV": null, "net_spin_μB": 1, "structure": "One Cu lies between the sites, with 4 O at 1.95 to 2.36 Å and 4 Hf at 2.57 to 2.73 Å. Its largest moments, in μB, are 0.26 on Cu, 0.15 on Hf and 0.11 on Hf.", "energy_eV": {"HSE06": -6619.484}, "of_which_Kumagai_Oba_correction_eV": 0}, {"method": "HSE06", "charge": -1, "stable_for_fermi_levels_eV": [4.85, 5.69], "net_spin_μB": 0, "structure": "One Cu lies between the sites, with 4 O at 1.94 to 2.39 Å and 5 Hf at 2.55 to 2.81 Å.", "energy_eV": {"HSE06": -6614.776}, "of_which_Kumagai_Oba_correction_eV": -0.063, "nearest_atoms": ["Cu 0.00 0.00 0.00", "O -1.18 1.54 0.07", "O -0.86 -1.34 1.24", "O 1.19 1.16 1.70", "O 1.82 1.20 -0.99", "Hf 1.06 -0.42 -2.28", "Hf -2.44 -0.04 0.81", "Hf 0.60 -2.50 0.19", "Hf 0.63 2.66 0.27", "O -0.06 -2.11 -1.78", "O -0.69 0.67 -2.60", "Hf 2.73 -0.02 0.65", "O 2.40 -1.55 -0.78", "Hf 0.13 -0.46 2.94", "O 1.69 -1.53 1.93"]}, {"method": "HSE06", "charge": -2, "stable_for_fermi_levels_eV": null, "net_spin_μB": 1, "structure": "One Cu lies between the sites, with 4 O at 1.98 to 2.52 Å and 4 Hf at 2.51 to 2.77 Å. Its largest moments, in μB, are 0.27 on Hf and 0.11 on Cu.", "energy_eV": {"HSE06": -6608.902}, "of_which_Kumagai_Oba_correction_eV": 0.04}, {"method": "HSE06", "charge": -3, "stable_for_fermi_levels_eV": null, "net_spin_μB": 0, "structure": "One Cu lies between the sites, with 3 O at 1.99 to 2.54 Å and 5 Hf at 2.43 to 2.84 Å.", "energy_eV": {"HSE06": -6603.075}, "of_which_Kumagai_Oba_correction_eV": 0.308}, {"method": "HSE06", "charge": -4, "stable_for_fermi_levels_eV": null, "net_spin_μB": 1, "structure": "One Cu lies between the sites, with 2 O at 1.98 to 2.46 Å and 5 Hf at 2.45 to 2.83 Å. Of the host's other atoms, these have drawn together: Hf–O from 3.75 to 2.88 Å. Its largest moments, in μB, are 0.33 on Hf and 0.15 on Hf.", "energy_eV": {"HSE06": -6597.165}, "of_which_Kumagai_Oba_correction_eV": 0.72}], "search": {"charges_tried": [-5, -4, -3, -2, -1, 0, 1, 2, 3, 4], "r2SCAN_relaxations_in_the_small_cell": 481, "r2SCAN_relaxations_in_the_main_cell": 41, "HSE06_relaxations": 23}, "host_crystal": {"lattice": "relaxed in r²SCAN", "primitive_cell_Å": ["5.1140 0.0000 -0.0063", "0.0000 5.1815 0.0000", "-0.8642 0.0000 5.2243"], "atoms_Å": ["Hf 0.8923 0.2168 1.5230", "Hf 3.3574 4.9648 3.6950", "Hf 3.7896 2.8075 1.0828", "Hf 0.4602 2.3740 4.1351", "O -0.1845 3.8465 2.7241", "O 4.4343 1.3350 2.4938", "O 4.0022 1.2557 5.1060", "O 0.2476 3.9258 0.1120", "O 1.6318 0.8613 3.4243", "O 2.6180 4.3202 1.7937", "O 2.1859 3.4521 4.4058", "O 2.0639 1.7294 0.8121"], "static_permittivity_in_r2SCAN_xx_yy_zz": [19.8, 18.3, 15.0], "supercells": {"small": {"atoms": 96, "nearest_image_Å": 10.6}, "main": {"atoms": 144, "nearest_image_Å": 12.4, "matrix": [[-1, 2, -1], [1, 2, 1], [2, -1, -1]], "k_point": [0.23, -0.23, -0.208]}, "large": {"atoms": 288, "nearest_image_Å": 15.9}}}, "notes_on_the_results": {"notes_with_values_in_HSE06_unless_they_name_another_method": ["In HSE06 the host traps a hole by itself, 0.10 eV from the band's edge, so a further one that a defect holds no more than 0.05 eV deeper isn't counted."]}, "run_times": ["search of many r²SCAN relaxations, four at a time, in the small cell, 10 runs (97 atoms): 1,200 to 4,392 s each on 16 vCPUs (AMD EPYC).", "r²SCAN relaxation, in the main cell, 42 runs: 79 to 1,318 s each on 8 vCPUs (AMD EPYC).", "HSE06 band edges, in the primitive cell (12 atoms): 17 s on 32 vCPUs (AMD EPYC).", "r²SCAN band edges, in the primitive cell, 2 runs (12 atoms): 8 to 42 s each on 32 vCPUs (AMD EPYC).", "HSE06 relaxation, in the main cell, 24 runs: 7 to 42 s each on one H100.", "r²SCAN relaxation, in the large cell: 94 s on 32 vCPUs (AMD EPYC).", "r²SCAN relaxation, in the large cell, 7 runs: 8 to 19 s each on one H100.", "PBE0 relaxation, in the main cell, 9 runs: 6 to 19 s each on one H100.", "PBE0 band edges, in the primitive cell (12 atoms): 15 s on 32 vCPUs (AMD EPYC)."]}